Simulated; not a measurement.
{"formula": "Rb4AgAuSb2", "space_group": "C2/m", "property": "Mössbauer parameters", "of": {"nucleus": "197Au"}, "method": {"name": "r²SCAN+rVV10", "program": "dft", "known_error": "Those of linear gold(I) were 11 to 38% too small, and those of square-planar gold(III) up to 1.9 mm/s off, most of all where the measured one is near zero."}, "notes": ["Spin–orbit coupling is left out, which can move the gradients at and beside Au and Sb. In our tests it moved some heavy elements' by next to nothing, and Bi's in Bi₂Se₃ by over half.", "The line was fitted to shifts from −1.47 to +2.45 mm/s, so one outside that range may be further off.", "The remaining notes are on the crystal's structure and ground state.", "The gap in r²SCAN+rVV10 is typically 20 to 30% too narrow, by our tests."], "structure": {"cell": {"a": 8.196, "b": 10.88, "c": 6.551, "beta": 90.51}, "sites": [["Rb", "8j", 0.1587, 0.3308, 0.7459], ["Ag", "2a", 0, 0, 0], ["Au", "2c", 0, 0, 0.5], ["Sb", "4i", 0.258, 0, 0.7504]], "relaxed_in": "r²SCAN+rVV10", "starting_structure": "a calculated one from the Open Quantum Materials Database"}, "values": {"sites": {"Au": {"isomer_shift_mm_per_s": null, "quadrupole_splitting_mm_per_s": -5.1, "Vzz_1e21_V_per_m2": -48.1, "asymmetry": 0.02, "Vzz_axis": "towards a neighbouring Sb"}}}, "ground_state": {"method": "r²SCAN+rVV10", "program": "dft", "energy_above_hull_meV_per_atom": 0, "magnetic_order": "none"}, "notes_on_the_results": {"notes": ["The parameters are for atoms at rest. Velocities are for the γ ray of 77.3 keV. The splitting has the sign of eQVzz, for the ground level's tabulated quadrupole moment Q of +547 mb (Stone, IAEA, INDC(NDS)-0833, 2021).", "At Au the isomer shift comes out as +3.46 mm/s.", "By Löwdin's projections in the DFT code, Au's d orbitals hold 9.80 electrons, and dxy + dx²−y² − (dxz + dyz)/2 − dz² is +0.15, with z along the axis of Vzz. These counts move charge from anions to cations, so they compare only between sites with like neighbours, and to about 0.03 electron. A positive imbalance makes Vzz more positive, but uneven p orbitals, which aren't counted, often outweigh it.", "The isomer shift is against a source in Pt, from the density at the nucleus by a straight line that is fitted to the measured shifts of 12 sites. It misses those by nearly a fifth of their range, so the shift isn't given as a value."]}, "run_times": {"this_property": ["r²SCAN+rVV10 single point with electric field gradients (8 atoms, 144 k-points): 23 s on 4 vCPUs (Intel Xeon).", "r²SCAN+rVV10 single point (8 atoms, 144 k-points): 44 s on 4 vCPUs (Intel Xeon).", "Together these used 4.5 vCPU-minutes."]}}